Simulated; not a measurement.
{"formula": "BaSr2As6", "space_group": "Cmmm", "property": "plasma frequency and Fermi velocity", "method": {"name": "r²SCAN+rVV10", "program": "The DFT code and BoltzTraP2 26.3.1", "known_error": "In our tests on 28 metals, its plasma frequencies missed the measured ones by 13% in the median and were mostly too high, most of all in the magnets Fe and FeSn, at 1.7 and 2.6 times the measured."}, "notes": ["BoltzTraP2 interpolated the bands from 638 irreducible k-points. The sums over the Fermi surface are at 300 K, without spin–orbit coupling. The plasma frequency is Drude's, unscreened. All electrons are taken to have one mean free path λ, which isn't calculated. Correlations that make electrons heavier are left out."], "structure": {"cell": {"a": 8.176, "b": 13.81, "c": 4.307}, "sites": [["Ba", "2a", 0, 0, 0], ["Sr", "4i", 0, 0.3253, 0], ["As", "4h", 0.3453, 0, 0.5], ["As", "8q", 0.2024, 0.1655, 0.5]], "relaxed_in": "r²SCAN+rVV10", "starting_structure": "a calculated one from the Alexandria database"}, "values": {"plasma_frequency_eV": 3.96, "rms_fermi_velocity_1e5_m_per_s": 7.29, "resistivity_times_mean_free_path_1e-16_ohm_m2": 24.2, "lowest_plasma_frequency_eV": 2.88, "highest_plasma_frequency_eV": 5.36, "resistivity_times_mean_free_path_along_best_axis_1e-16_ohm_m2": 14.5, "resistivity_times_mean_free_path_along_worst_axis_1e-16_ohm_m2": 40.7}, "ground_state": {"method": "r²SCAN+rVV10", "program": "dft", "energy_above_hull_meV_per_atom": 117, "magnetic_order": "none"}, "notes_on_the_results": {"notes": ["The plasma frequency is 5.36 eV along b, 3.17 along c and 2.88 along a, with a root mean square of 3.96. On their own k-mesh, these sums have 0.30 states per eV and atom at the Fermi level.", "The resistivity times λ is 14.5 × 10⁻¹⁶ Ω m² along b, 32.5 along c and 40.7 along a, with a harmonic mean of 24.2.", "The remaining notes are on the crystal's structure and ground state.", "The crystal's relaxation began in space group P2/m with 9 atoms in the primitive cell, and ended within 0.03 Å of the higher symmetry of space group Cmmm."]}, "run_times": {"this_property": ["r²SCAN+rVV10 single point with band energies, 5 runs (9 atoms, 180 k-points): from 15 s (bands at 91 k-points) to 38 s (bands at 320 k-points) on 16 vCPUs, summing to 2.2 min.", "BoltzTraP2, band interpolation and Boltzmann transport, 3 runs (9 atoms, 5 bands): from 4 s (91 irreducible k-points) to 6 s (638 irreducible k-points) on 4 vCPUs (AMD EPYC), summing to 15 s.", "Together these used 36 vCPU-minutes."]}}